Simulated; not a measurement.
{"formula": "CuScSnS3", "space_group": "Cmcm", "property": "Mössbauer parameters", "of": {"nucleus": "119Sn"}, "method": {"name": "r²SCAN", "program": "dft", "known_error": "In our tests its isomer shifts missed 27 measured ones by 0.12 mm/s on average, and its splittings were typically a quarter off, and too large for tin(II)."}, "notes": ["The parameters are for atoms at rest. Velocities are for the γ ray of 23.87 keV. The splitting has the sign of eQVzz, for the excited level's tabulated quadrupole moment Q of −132 mb (Stone, IAEA, INDC(NDS)-0833, 2021).", "The isomer shift is against CaSnO₃ or SnO₂, from the density at the nucleus by a straight line that is fitted to the measured shifts of 27 sites. How well it ranks similar crystals hasn't been tested.", "Spin–orbit coupling is left out, which can move the gradients at and beside Sn. In our tests it moved some heavy elements' by next to nothing, and Bi's in Bi₂Se₃ by over half.", "Where the asymmetry is near 1, the signs and Vzz's axis say little.", "The remaining notes are on the crystal's structure and ground state.", "r²SCAN puts Cu's and Ag's filled d levels too high, so such a compound's gap is typically 0.6 to 1.1 eV too narrow, and can close."], "values": {"sites": {"Sn": {"isomer_shift_mm_per_s": 4.05, "quadrupole_splitting_mm_per_s": -0.38, "Vzz_1e21_V_per_m2": 4.08, "asymmetry": 0.84, "Vzz_axis": "along c"}}}, "structure": {"cell": {"a": 3.771, "b": 12.727, "c": 9.72}, "sites": [["Cu", "4c", 0, 0.4692, 0.25], ["Sc", "4a", 0, 0, 0], ["Sn", "4c", 0, 0.7513, 0.25], ["S", "4c", 0, 0.0772, 0.25], ["S", "8f", 0, 0.3651, 0.0594]], "relaxed_in": "r²SCAN", "starting_structure": "a calculated one from the Open Quantum Materials Database"}, "ground_state": {"method": "r²SCAN", "program": "dft", "energy_above_hull_meV_per_atom": 55, "magnetic_order": "none"}, "notes_on_the_results": {"notes": ["By Löwdin's projections, Sn's valence shell holds 1.93 s and 1.48 p electrons, of which the p orbital along the axis of Vzz holds 0.47 electrons, and the two across it 0.51 each on average. These counts move charge from anions to cations, so they compare only between sites with like neighbours, and to about 0.03 electron. In our tests an imbalance of under 0.2 electron followed the gradient poorly. In a few test crystals an s electron was worth about +3.6 mm/s of shift, and a p electron −0.4."]}, "run_times": {"this_property": ["r²SCAN single point with electric field gradients (12 atoms, 160 k-points): 21 s on 4 vCPUs (Intel Xeon).", "r²SCAN single point (12 atoms, 160 k-points): 29 s on 4 vCPUs (Intel Xeon).", "Together these used 3.3 vCPU-minutes."]}}